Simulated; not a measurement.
{"formula": "RhPd14Sb", "space_group": "Amm2", "property": "relaxed structure and formation energy", "method": {"name": "r²SCAN", "program": "dft", "known_error": "On alloys and other crystals with few anions or none in our tests, it missed measured formation enthalpies by 0.05 eV per atom and volumes by 1.5% on average. Its competing phases and elements may have used any of our builds. Put on one zero, their energies agreed within 0.13 meV per atom in nine of ten, but about one magnetic run in fifty ended in another state."}, "notes": ["A learned potential took the relaxation's first steps, and DFT finished it. No distortion of lower symmetry was looked for, except any that an order of spins or orbitals brings, so the crystal may be unstable against one.", "The values with spin–orbit coupling rest on a further run, with no atom moved and the spins started along c. All the others leave it out.", "The hull is built from a list of measured and predicted phases of these elements, in the same method. Most of those were relaxed by a learned potential and then loosely by DFT, which in a few left the potential's cell as it was.", "In our tests the cohesive energies of 22 transition metals missed by 0.4 eV per atom on average, and a compound carries its elements' errors in proportion.", "The states at the Fermi level are averaged over about 0.1 eV.", "A label such as Pd1 counts that element's sites, in the structure's order.", "The formation energy is relative to fcc Rh, fcc Pd (ferromagnetic in r²SCAN, unlike the real metal; the moments lower that metal by about 10 meV per Pd atom) and rhombohedral Sb.", "Our list of phases has no other structure of this formula, so none was compared.", "The magnetic orders were compared without spin–orbit coupling, which is strong on Rh, and can change which is lowest.", "r²SCAN can give a metal moments that are too large, or that the real one lacks, and can choose the wrong order."], "structure": {"cell": {"a": 9.102, "b": 5.543, "c": 9.629}, "sites": [["Rh", "2a", 0, 0, 0], ["Pd", "2b", 0.5, 0, 0.1674], ["Pd", "2b", 0.5, 0, 0.6676], ["Pd", "4c", 0.2503, 0, 0.8356], ["Pd", "4c", 0.2512, 0, 0.3346], ["Pd", "4d", 0, 0.249, 0.752], ["Pd", "4e", 0.5, 0.2498, 0.9176], ["Pd", "8f", 0.2487, 0.2489, 0.0841], ["Sb", "2a", 0, 0, 0.5001]], "relaxed_in": "r²SCAN", "before_relaxation": {"source": "a calculated one from the Alexandria database", "space_group": "Amm2", "cell": {"a": 9.186, "b": 5.59, "c": 9.705}, "sites": [["Rh", "2a", 0, 0, 0], ["Pd", "2b", 0.5, 0, 0.1683], ["Pd", "2b", 0.5, 0, 0.6687], ["Pd", "4c", 0.2503, 0, 0.836], ["Pd", "4c", 0.2507, 0, 0.3353], ["Pd", "4d", 0, 0.2491, 0.7517], ["Pd", "4e", 0.5, 0.2499, 0.9185], ["Pd", "8f", 0.249, 0.2488, 0.0848], ["Sb", "2a", 0, 0, 0.5004]]}}, "values": {"formation_energy_eV_per_atom": -0.08, "energy_above_hull_meV_per_atom": 40, "cohesive_energy_eV_per_atom": 4.17, "band_gap_eV": 0.0, "states_at_fermi_level_per_eV_per_atom": 1.2, "unenhanced_sommerfeld_coefficient_mJ_per_K2_per_mol_of_atoms": 2.82, "density_g_per_cm3": 11.72, "volume_Å3_per_atom": 15.18, "magnetic_order": "ferromagnetic", "kind_of_order_is_decided_in_this_method": true, "net_moment_μB_per_formula_unit": 4.3, "formation_energy_with_spin_orbit_eV_per_atom": -0.079, "band_gap_with_spin_orbit_eV": 0.0, "states_at_fermi_level_with_spin_orbit_per_eV_per_atom": 1.24, "dimensions_of_bonding": 3, "is_polar": true, "nearest_neighbours_Å": {"Pd–Pd": 2.76, "Pd–Sb": 2.76, "Rh–Pd": 2.76}, "neighbours": {"Rh": "10 Pd (2 at 2.76, 6 at 2.77 and 2 at 2.80 Å) and 2 Sb at 2.77 Å [anticuboctahedron]", "Pd1, Pd2 and Pd6": "12 Pd at 2.77 to 2.80 Å [anticuboctahedron]", "Pd3": "11 Pd at 2.76 to 2.79 Å and 1 Rh at 2.77 Å [cuboctahedron]", "Pd4": "11 Pd (4 at 2.77, 5 at 2.78 and 2 at 2.79 Å) and 1 Sb at 2.79 Å [cuboctahedron]", "Pd5": "2 Rh at 2.76 and 2.80 Å, 8 Pd (1 at 2.76, 5 at 2.78 and 2 at 2.79 Å) and 2 Sb at 2.76 and 2.79 Å [anticuboctahedron]", "Pd7": "10 Pd at 2.76 to 2.80 Å, 1 Rh at 2.77 Å and 1 Sb at 2.78 Å [cuboctahedron]", "Sb": "10 Pd (2 at 2.76, 4 at 2.78 and 4 at 2.79 Å) and 2 Rh at 2.77 Å [anticuboctahedron]"}, "lowest_mixture_of_other_formulas": [{"formula": "Pd13Sb2", "space_group": "P-1", "share_of_atoms": 0.469, "formation_energy_eV_per_atom": -0.256, "structure_is_by_analogy": true}, {"formula": "Pd", "share_of_atoms": 0.469}, {"formula": "Rh", "share_of_atoms": 0.062}], "energy_above_that_mixture_meV_per_atom": 40}, "run_times": {"relaxation_and_ground_state": ["The learned potential PET-MAD, first guess at the structure, which DFT may not use (16 atoms): 19 s on 4 vCPUs (Intel Xeon).", "r²SCAN single point, 2 runs (16 atoms): 25 s (48 k-points, spin-polarised) and 47 s (128 k-points, light settings) on 4 vCPUs.", "r²SCAN single point, 18 runs (spin-polarised): from 19 s (16 atoms, 128 k-points, light settings) to 5.8 min (32 atoms, 504 k-points) on 16 vCPUs, summing to 20 min.", "r²SCAN relaxation, 2 runs (spin-polarised): 40 s (16 atoms, 180 k-points, 4 steps) and 13 min (32 atoms, 504 k-points, 5 steps) on 16 vCPUs.", "r²SCAN single point, 2 runs (32 atoms, 64 k-points, spin-polarised, light settings): 2.5 to 4.6 min each on 16 vCPUs (Intel Xeon).", "r²SCAN single point with band energies (16 atoms, 1,008 k-points, bands at 188 k-points, spin-polarised): 3.9 min on 16 vCPUs (Intel Xeon).", "r²SCAN single point with density of states (16 atoms, 108 k-points, 864-point k-mesh for the density of states, spin-polarised): 68 s on 16 vCPUs (Intel Xeon).", "r²SCAN+SOC single point with density of states (16 atoms, 108 k-points, 864-point k-mesh for the density of states): 3.2 min on 16 vCPUs (Intel Xeon).", "Together these used 13 vCPU-hours."]}}